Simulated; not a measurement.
{"formula": "CsBiZnF6", "space_group": "P-31c", "property": "refractive index and optical absorption", "method": {"name": "r²SCAN by independent particles, moved to HSE06's gap, without excitons, local fields, phonons or spin–orbit coupling", "program": "dft", "known_error": "In our tests on 54 crystals with direct gaps over 1.2 eV, it missed the refractive index measured below the gap by 3% on average, while Abbe numbers were about a quarter too high, and absorption near the edge was often only half the measured."}, "notes": ["If p, d or f levels of Bi form a band edge, spin–orbit coupling mixes them, which can shrink the spread between polarisations.", "The onsets share the error of HSE06's gap. In our tests on 56 compounds of Tl, Pb or Bi, HSE06 without spin–orbit coupling missed the measured gap by 0.5 eV on average, and was usually too wide.", "The remaining notes are on the crystal's structure and ground state.", "Without spin–orbit coupling, the gap in r²SCAN of a compound of Pb, Bi or Po can be far wider than the real one, as it is in PbTe and Bi₂Te₃.", "With spin–orbit coupling a gap in r²SCAN is usually too narrow, so it needn't be nearer the real one than the gap without."], "caution": "Some of these results are doubtful; see the notes after them.", "values": {"refractive_index_at_long_wavelengths": 1.52, "electronic_permittivity": 2.32, "refractive_index_at_589_nm": 1.54, "refractive_index_at_589_nm_by_polarisation": {"across c": 1.55, "along c": 1.52}, "birefringence_at_long_wavelengths": 0.031, "birefringence_at_589_nm": 0.033, "abbe_number": 44, "onset_of_direct_absorption_at_1_per_μm_eV": 6.25, "onset_above_band_gap_eV": 0.29, "onset_of_direct_absorption_at_10_per_μm_eV": 6.48, "direct_absorption_at_589_nm_per_μm": 0, "efficiency_of_an_ideal_solar_cell_0.5_μm_thick_by_direct_absorption_percent": 0.0}, "structure": {"cell": {"a": 5.858, "c": 12.643}, "sites": [["Cs", "2b", 0, 0, 0], ["Bi", "2c", "1/3", "2/3", 0.25], ["Zn", "2d", "2/3", "1/3", 0.25], ["F", "12i", 0.0285, 0.4025, 0.6578]], "relaxed_in": "r²SCAN", "starting_structure": "a calculated one from the Alexandria database"}, "ground_state": {"method": "r²SCAN", "program": "dft", "energy_above_hull_meV_per_atom": 67, "magnetic_order": "none"}, "notes_on_the_results": {"notes": ["Every transition is moved up by 0.95 eV, which makes the least direct gap 6.25 eV, as in HSE06. The band gap in HSE06 is 5.96 eV, and without phonons nothing is absorbed between the two.", "The transition across r²SCAN's least direct gap, at Γ, is allowed: its Kane energy 2|p|²/m is 1.27 eV, as a mean over polarisations (0.00 across c and 3.8 along c).", "Some polarisation reaches 1 per μm at 6.25 eV, and at 6.53 eV all of them do, a spread of 0.28 eV. By axis, it is first reached at 6.53 eV across c and 6.25 eV along c.", "Up to 13 eV, the mean ε₂, smoothed by 0.1 eV, has peaks of 2.6 at 6.7 eV, 2.1 at 7.5 eV, 2.2 at 8.9 eV and 2.0 at 9.6 eV.", "Spin–orbit coupling, which is left out, narrows the least direct gap by 0.77 eV, and may move the onsets by as much."]}, "run_times": {"this_property": ["HSE06 single point with band energies (18 atoms, 32 k-points, bands at 1 k-point): 38 s on 16 vCPUs (Intel Xeon).", "r²SCAN single point with independent-particle optics (18 atoms, 75 k-points, 150 bands, k·p interpolation between the k-points): 77 s on 4 vCPUs (Intel Xeon).", "r²SCAN single point with independent-particle optics (18 atoms, 75 k-points, 1 k-point for the optics, 42 empty bands): 28 s on 4 vCPUs (Intel Xeon).", "Together these used 17 vCPU-minutes."]}}